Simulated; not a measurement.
{"step": "TiCl2* → TiCl* + Cl*", "face": "Al₃Ti(110)", "about": "Part of a network of reactions for the thermal atomic layer deposition of Al3Ti on itself. The slab was cut from the crystal at rev-vdW-DF2's lattice (a = 3.833, c = 8.610 Å), and is 8.1 Å thick, with its lowest 57% of atoms held and Al outermost. In rev-vdW-DF2 it had the lowest surface energy of 23 endings of 9 low-index faces that aren't polar, each in its smallest cell, at chemical potentials midway between those of the film's equilibria with its two neighbouring solids. In rev-vdW-DF2's tests of this slab with Cl, CO and an adatom, a finer k-mesh than the energies' moved an energy of adsorption by up to 0.03 eV (1.9%), a wider cell (where the site was the same) by 0.007 eV (0.5%), and more held layers by 0.07 eV (4.5%), where the percentages are of those energies' mean size.", "method": "Plane-wave PAW DFT in our DFT code. rev-vdW-DF2 made the structures and vibrations, from starts that learned potentials proposed, and r²SCAN+rVV10, optB88-vdW and RPBE are single points on those structures. optB88-vdW is close kin to rev-vdW-DF2, so their agreement shows little, and RPBE has no dispersion, so it binds large fragments too weakly. A star marks what is adsorbed. Each fragment is alone in its cell on a clean face, where a film that grows is crowded and rough. Energies are electronic, with no zero-point energy unless they say so. The slab is Al66Ti18, with its lowest 48 atoms held, in a cell of 1.40 nm² by 25 Å, with a dipole correction. Its k-mesh is 2×2 shifted for structures and 3×3 shifted for energies, which are extrapolated from a Gaussian smearing of 0.2 eV. Each energy had a search for lower electronic states. rev-vdW-DF2's also tested for a magnet, and the other methods have spin only where it found one. Wavenumbers are with the slab held still, so by the reduced mass the stretch of a bond to one of its atoms is too low, by up to about half where that atom is much the lighter. Reactants and products are each at their lowest found, and apart, from runs that aren't among those timed here. Atoms count as bonded within 1.22 times the sum of their covalent radii plus 0.1 Å, and hollows of different stacking aren't told apart.", "search": "The learned potential PET-MAD began 18 scans and 40 guesses with the bonds half made, and refined the lowest, which it also tried at 24 other places. Another learned potential climbed from 32 copies of the lowest tops. DFT tried 2 of the lowest paths, and a lower one may exist. Moves between sites and conformers are taken to be faster than the step. One calculator jumped between all these structures, which is the likely cause of any warning on its trajectory's energy.", "known_errors": ["Against 15 barriers of small molecules on Ru, Rh, Ir and NiAl, derived from measurements (three are those of functionals that match molecular beams, one of them RPBE), the mean absolute error was 0.41 eV (46% of the mean size) in rev-vdW-DF2, 0.50 (55%) in r²SCAN+rVV10, 0.35 (39%) in optB88-vdW and 0.16 (18%) in RPBE. On average rev-vdW-DF2 put the 7 from the gas 0.56 eV (77%) too low, the 5 splittings on the surface 0.29 eV (31%) too low and the 3 recombinations 0.28 eV (22%) too high. In rev-vdW-DF2, 29 differences between them of over 0.2 eV (0.87 on average) were 58% off, and 86% had the right sign. So rev-vdW-DF2 missed our pass mark (0.2 eV and 25%, with differences under 50% off and 85% right in sign). RPBE met it. Trends between faces are barely tested. No measured case had a halogen, a precursor or a large ligand, or was on Mo or a silicide.", "In all 26 whole reactions that were checked against tabulated enthalpies (of metal halides, carbonyls and RuO₄), all four methods put the way from the gaseous precursor to the film too far uphill, by a mean 1.6 to 1.9 eV a molecule (47% to 57% of the mean size). Their spread doesn't show this error, and how it's shared among the steps is unknown.", "A random 162 steps were searched again on PET-MAD alone, about three times as hard and from another seed. In rev-vdW-DF2 its top was over 0.1 eV lower (about 14% of a typical barrier) in 24, and that much higher in 11. Only 10 of the lower ones were converged saddles that lead to the products, and those were at most 0.5 eV lower.", "As a test of the program alone, VASP made r²SCAN+rVV10 single points on the same structures for 1099 steps of smaller fragments without spin. Its barriers differed from our DFT code's by a mean 0.004 eV (0.6% of their mean size), and by at most 0.03."], "outcome": "The top is a saddle that was converged on DFT's forces, with a negative curvature along its mode. DFT relaxations from its two sides gave the structures before and after it. Those could stop at 0.05 eV/Å, so either may be a shelf and no true minimum.", "top_above_the_reactants_eV": {"rev-vdW-DF2": 0.84, "r²SCAN+rVV10": 0.79, "optB88-vdW": 0.84, "RPBE": 0.66, "range": "0.18 eV, 23% of their mean size (0.05 eV without RPBE)"}, "reaction_energy_eV": {"rev-vdW-DF2": 0.64, "r²SCAN+rVV10": 0.57, "optB88-vdW": 0.64, "RPBE": 0.4, "range": "0.24 eV, 43% of their mean size (0.07 eV without RPBE)", "signs": "agree"}, "rates": {"about": "By transition-state theory, at kT/h over the highest in free energy of the top and the two sides, with no tunnelling, diffusion or count of equivalent paths. Where two fragments meet, a constant is per site, and is to be multiplied by both coverages. The adsorbate's atoms vibrate harmonically on a rigid slab, with imaginary modes and those under 50 cm⁻¹ raised to that, which understates the entropy of what is loosely bound.", "°C": [200, 300, 400], "forward": {"rev-vdW-DF2_zero_point_change_to_the_top_eV": -0.01, "rev-vdW-DF2_prefactor_over_the_top_at_300_°C_per_s": "7.5e+12", "log10_rate_constant_per_s": {"rev-vdW-DF2": [4.0, 5.6, 6.7], "r²SCAN+rVV10": [4.5, 6.0, 7.0], "optB88-vdW": [4.1, 5.6, 6.7], "RPBE": [5.9, 7.2, 8.0], "range": [1.9, 1.6, 1.3], "range_without_RPBE": [0.5, 0.4, 0.3]}}, "backward": {"rev-vdW-DF2_zero_point_change_to_the_top_eV": -0.01, "rev-vdW-DF2_prefactor_over_the_top_at_300_°C_per_s": "3.7e+12", "log10_rate_constant_per_s": {"rev-vdW-DF2": [10.5, 10.9, 11.2], "r²SCAN+rVV10": [10.3, 10.7, 11.0], "optB88-vdW": [10.6, 10.9, 11.2], "RPBE": [9.9, 10.4, 10.7], "range": [0.7, 0.5, 0.5], "range_without_RPBE": [0.3, 0.2, 0.2]}}}, "in_rev-vdW-DF2": {"apart": {"TiCl2*": "Ti to 4 Al and 1 Ti; Cl to 1 Al (×2)", "TiCl*": "Ti to 5 Al", "Cl*": "Cl to 2 Al"}, "along_the_path": {"before": {"eV_against_the_top_on_the_structures_mesh": -0.59, "parting_Ti1–Cl2_Å": 2.31, "bonded": "Ti to 5 Al; Cl to 1 Al (×2)"}, "top": {"eV_against_the_top_on_the_structures_mesh": 0.0, "parting_Ti1–Cl2_Å": 3.15, "bonded": "Ti to 5 Al; Cl to 2 Al"}, "after": {"eV_against_the_top_on_the_structures_mesh": -0.09, "parting_Ti1–Cl2_Å": 3.95, "bonded": "Ti to 5 Al; Cl to 2 Al"}}, "at_the_top": {"bonds_to_the_slab_Å": {"Ti1–Al(s)": [2.65, 2.8, 2.8, 2.82, 2.83], "Cl2–Al(s)": [2.4, 2.54]}, "own_bonds_Å": {"Ti1–Cl3": 2.22}, "bader_charge_e": -0.38, "bader_charges_e": {"Ti1": 1.08, "Cl2": -0.85, "Cl3": -0.61}, "work_function_eV": {"clean": 4.3, "with_it": 4.83}, "moment_of_the_cell_μB": 0.68, "largest_move_of_a_slab_atom_Å": 0.25, "wavenumbers_cm-1": "88i 34 44 62 93 149 178 204 428", "structure_Å": "Ti1 0.00 0.00 1.30; Cl2 -2.51 -1.78 2.00; Cl3 0.61 0.09 3.43; Al(s) 0.01 0.02 -1.35; Al(s) 1.37 -2.11 0.07; Al(s) -1.32 2.15 0.06; Al(s) -1.25 -2.19 0.00; Al(s) 1.34 2.15 0.05; Al(s) -4.06 -2.15 0.03"}}, "run_times": ["a search for a fragment's poses with the learned potential PET-MAD (87 atoms): 703 s on 16 vCPUs (Intel Xeon).", "a search for a step's saddles with the learned potential PET-MAD (87 atoms): 1,052 s on 16 vCPUs (Intel Xeon).", "rev-vdW-DF2 search for a saddle and its ends in our DFT code, with the learned potential PET-MAD choosing the steps (87 atoms): 1,915 s on 16 vCPUs (Intel Xeon).", "rev-vdW-DF2 relaxation of a slab in our DFT code (84 atoms): 22 s on 16 vCPUs (AMD EPYC).", "rev-vdW-DF2 single point on a slab in our DFT code, with a search for lower electronic states, 3 runs (84 to 87 atoms): 16 to 228 s each on 16 vCPUs (AMD EPYC).", "r²SCAN+rVV10 single point on a slab in our DFT code, with a search for lower electronic states, 2 runs (84 to 87 atoms): 87 to 3,573 s each on 16 vCPUs (AMD EPYC, Intel Xeon).", "optB88-vdW single point on a slab in our DFT code, with a search for lower electronic states, 2 runs (84 to 87 atoms): 23 to 166 s each on 16 vCPUs (AMD EPYC).", "RPBE single point on a slab in our DFT code, with a search for lower electronic states, 2 runs (84 to 87 atoms): 21 to 195 s each on 16 vCPUs (AMD EPYC, Intel Xeon).", "searches for saddles and their ends with a learned potential, and not DFT (87 atoms): 15 s on one shared H100.", "rev-vdW-DF2 force constants of an adsorbate by finite differences in our DFT code (87 atoms): 923 s on 16 vCPUs (Intel Xeon)."]}